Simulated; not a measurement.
{"formula": "Ba9Mg4H", "space_group": "I4/m", "property": "magnetic ground state among collinear orders", "method": {"name": "r²SCAN", "program": "dft", "known_error": "On metals with no moment on V to Ni or in an f shell in our tests, it told rightly whether a magnet has a net moment or is an antiferromagnet in 4 of 7, gave moments to 7 of 18 that have no magnetic order, and made weak magnets' moments several times too large. Its competing phases and elements may have used any of our builds. Put on one zero, their energies agreed within 0.13 meV per atom in nine of ten, but about one magnetic run in fifty ended in another state."}, "notes": ["The moments are spins alone, and a site's is that within a sphere whose radius is about 0.4 of its atom's shortest bond.", "A label such as Ba2 counts that element's sites, in the structure's order."], "caution": "Some of these results are doubtful; see the notes after them.", "values": {"magnetic_order": "antiferromagnetic", "kind_of_order_is_decided_in_this_method": true, "net_moment_μB_per_formula_unit": 0.0, "site_moments_μB": {"Ba2": [0.06, -0.06, 0.01, -0.01], "Ba3": [0.03, -0.03], "Mg": [0.05, -0.05, 0.01, -0.01]}, "list_of_orders": [{"order": "the ground state's order", "energy_meV_per_magnetic_atom": -19.5}, {"order": "weak moments", "energy_meV_per_magnetic_atom": -8.0}, {"order": "no moments", "energy_meV_per_magnetic_atom": 0}]}, "structure": {"cell": {"a": 14.434, "c": 6.197}, "sites": [["Ba", "2a", 0, 0, 0], ["Ba", "8h", 0.1075, 0.3709, 0], ["Ba", "8h", 0.3195, 0.5997, 0], ["Mg", "8h", 0.1128, 0.7651, 0], ["H", "2b", 0, 0, 0.5]], "relaxed_in": "r²SCAN", "starting_structure": "a calculated one, made by putting other elements into a structure from the Materials Project or the Crystallography Open Database and relaxing it with the learned potential PET-OMat"}, "ground_state": {"method": "r²SCAN", "program": "dft", "energy_above_hull_meV_per_atom": 24}, "notes_on_the_results": {"notes": ["By their coarse meshes of k-points, the list's energies can be several meV off.", "Spins are opposed in half of the Ba2–Mg pairs at 3.85 Å and in all at 4.15 Å. Only some starts reach its moments, and DFT often gives such a metal moments that the real one lacks, so this one's may not be real.", "This is the lowest state found from seven collinear starts. The list's distances and energies, per magnetic atom, are from rougher runs with fewer k-points, on the structure relaxed from parallel spins. With the two compared states relaxed and with the full k-points, this state lies 9.9 meV per magnetic atom below parallel spins. Most of the moment lies outside the spheres of the atoms that count as magnetic, so these energies aren't couplings between those atoms' spins. The list leaves out further states, from −12.6 up. The atoms that count as magnetic here are 4/9 of the Ba and half of the Mg.", "In its magnetic order, a distortion strains the crystal by up to 0.9% and shifts atoms by up to 0.04 Å, which is averaged out in the structure that is given."]}}